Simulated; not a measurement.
{"film": "amorphous In–Zn oxide (In:Zn = 1:1)", "defect": "an oxygen vacancy", "method": "Plane-wave PAW DFT in VASP 6.6.1, with the potentials In_d, Ga_d_GW, Zn, O and H, at 450 eV, in a periodic amorphous cell of about 72 metal atoms, made self-consistent at the one k-point (¼, ¼, ¼). Each run begins with a rough one in PBEsol, which in a charged cell gives a BRMIX warning, as it starts from neutral atoms. Every run is a single point at a structure that r²SCAN relaxed in our DFT code, in a cell that a learned potential had quenched. A defect's structure is a minimum from a search about one site. It needn't be the lowest there, nor its charge the stable one. The cell has one defect for about 100 O, and a uniform background cancels any charge. Its O are matched to the perfect film's by the least movement, which also names any vacant site, and a distance from the defect is from the nearest of that site and its H. r²SCAN and LAK are meta-GGAs, and HSE06 is a screened hybrid. A shift is a core electron's binding energy, as XPS sees it, less its element's mean in the perfect cell. An initial-state shift has no hole, and is that of the depth of r²SCAN's 1s level, for the metals too. A shift with the hole comes from the cost in total energy of taking an electron from one atom's O 1s, In 3d, Ga 2p or Zn 2p shell and out of the cell, while the valence electrons relax, without spin, and the atoms and the other core electrons are held. That cost less the 1s level's depth is set against its mean over eight O, or two atoms of that metal, drawn at random from the perfect cell, and the difference is added to the initial-state shift. A defect's cell is aligned with the perfect one on the levels of the half of the atoms that lie furthest from the defect. The atoms described are any hydroxyl's O, the nearest metal to any H on metal and, where electrons are trapped, the nearby metal or pair of metals whose spheres gain most s electrons in r²SCAN. Beside an H, those must also match the metals that hold the electrons in our DFT code. If that leaves no O or no metal, the most changed one is added, which is that within 4 Å whose 1s level the defect moves most, up or down. In, Ga and Zn count as bonded to O within 2.65, 2.35 and 2.5 Å, and to H within 2.45, 2.2 and 2.25, and H to O within 1.3.", "film's_making": "The film is modelled by 7 cubic, periodic and stoichiometric cells of 162 atoms, with no surface and no hydrogen of their own. A learned potential cooled each from a melt, at 10 K/ps from 1,900 to 700 K, at no pressure. 5 more of this film's cells were dropped for beginning to crystallise. r²SCAN relaxed the cells to zero pressure, though a cube keeps a shear stress of about 1 GPa, and aged them: it put a vacancy (neutral, and +2) or a proton at each O, or a hydride beside each metal atom, relaxed, undid that and relaxed again, and kept any form that was over 0.04 eV lower with no O–O or metal–metal bond. A wider search can still find lower ones. A sputtered or ALD film isn't made so, and its structure may differ.", "known_errors": "An initial-state shift can have the wrong sign beside a defect: in our first 450 or so defects, r²SCAN's hole added 0.4 to 1.0 eV at a hydroxyl, and took 0.3 to 1.0 eV from a metal with trapped electrons, 0.2 ± 0.1 from a hydride's metal and 0.1 ± 0.2 from an O beside a vacancy. Beside a charged defect that was alone, with no free carriers, the shifts would be roughly 0.2 eV higher for each positive charge and lower for each negative one, which can be 100% of them, and that isn't added. The few drawn atoms leave the zero of the shifts with a hole unsure by about 0.04 eV, or 8% of a shift of 0.5 eV. In five defects' cells, a cutoff of 600 eV or four k-points moved r²SCAN's shifts by at most 0.01 eV, or 2% of their mean size. Between gases, such shifts were within about 5% of those of PySCF with all electrons, though each metal had only two or three gases. No larger cell was tried, and no second code has repeated a film.", "lab_check": "Against hydroxyls' measured O 1s shifts in eight crystalline hydroxides and oxyhydroxides, r²SCAN's were 14% (0.16 eV) off on average, mostly too small, which passes our bar of 25%. LAK's and HSE06's were 12% off. In amorphous InGaZnO₄, ZnGa₂O₄ and ZnAl₂O₄, seven separations of O 1s from a metal's line, less the same in that metal's own oxide, were 92% (0.23 eV) off in r²SCAN, which misses that bar, though the sources themselves scatter by 0.1 to 0.3 eV. The shifts of metal–metal bonds in GaSe and InSe had the right sign and were 33% too small, but are too few for a test. No shift at a vacancy or a hydride was checked.", "series": "XPS shifts: oxygen vacancies in amorphous In–Zn oxide (In:Zn = 1:1)", "cell": {"name": "cell 6, site 116, from a later search", "atoms_with_no_defect": "In36 Zn36 O90", "side_Å": 12.78, "film's_density_g/cm³": 6.32}, "charge": "+2", "metals_about_the_vacant_site_in_the_perfect_film": "In2Zn2", "atoms_within_4_Å_of_the_defect_or_described_below,_by_their_numbers_in_this_cell,_xyz_in_Å": "the vacant site: 0.00 0.00 0.00; O 115: -0.04 1.61 0.80; In 14: -1.99 0.69 0.64; Zn 48: 1.76 1.41 -0.04; O 77: -1.85 0.13 -1.35; Zn 64: -0.30 0.94 -2.26; In 20: 0.91 -2.33 1.02; O 151: 1.74 0.86 -1.95; O 109: 0.48 -0.97 2.54; Zn 47: -1.41 -1.80 -1.75; O 81: -0.78 -2.77 -0.19; O 116: 2.07 -1.94 -0.70; Zn 44: 0.03 1.09 2.81; O 141: -0.17 -0.94 -3.01; O 124: 3.08 0.33 0.92; O 90: -3.13 -1.08 0.97; O 150: -2.00 0.87 2.70; O 117: -0.44 2.84 -2.06; In 26: 1.91 -1.13 -2.83; In 10: -0.47 3.62 0.06; O 111: 1.71 3.46 -0.38; Zn 71: 3.83 -1.06 -0.35", "about_this_form": ["The film doesn't go back once this defect is undone, so its changes include a lasting rearrangement."], "atoms": [{"line": "O 1s of atom 77", "is": "the most changed O within 4 Å", "neighbours_(and_how_many_O_each_metal_has)": "Zn at 1.90 Å (4 O), Zn at 1.97 Å (4 O), Zn at 2.01 Å (4 O), In at 2.07 Å (5 O)", "from_the_defect_Å": 2.3, "in_the_perfect_film": "Zn at 1.86 Å (4 O), Zn at 2.00 Å (4 O), Zn at 2.02 Å (5 O), In at 2.09 Å (5 O)", "moved_from_there_Å": 0.39, "initial-state_shift_in_r²SCAN_eV": 0.26, "of_which_the_change_from_the_perfect_film_eV": 0.35, "shift_with_the_hole_eV": {"r²SCAN": 0.43, "LAK": 0.41, "HSE06": 0.41}}, {"line": "Zn 2p of atom 48", "is": "the most changed metal within 4 Å", "neighbours": "O at 1.96, 1.99, 1.99 and 2.08 Å; nearest metal Zn at 2.94 Å", "from_the_defect_Å": 2.26, "in_the_perfect_film": "O at 1.96, 1.96, 1.98 and 2.00 Å; nearest metal Zn at 2.82 Å", "moved_from_there_Å": 0.42, "initial-state_shift_in_r²SCAN_eV": 0.41, "of_which_the_change_from_the_perfect_film_eV": 0.32, "shift_with_the_hole_eV": {"r²SCAN": 0.39, "LAK": 0.39, "HSE06": 0.39}}], "other_atoms_within_4_Å": {"columns": "the atom (and its neighbours), its distance from the defect in Å, its initial-state shift in r²SCAN, and the change in that from the perfect film, in eV", "rows": ["O 115 (In2Zn2, was InZn3) 1.80 0.45 0.31", "In 14 (5 O) 2.20 0.01 -0.07", "Zn 64 (4 O, was 5 O) 2.46 0.24 0.32", "In 20 (5 O) 2.70 0.28 0.28", "O 151 (In2Zn2) 2.75 0.38 0.07", "O 109 (In3Zn) 2.76 0.28 0.16", "Zn 47 (4 O) 2.88 -0.34 0.08", "O 81 (In2Zn2) 2.88 0.20 0.08", "O 116 (In2Zn2) 2.92 0.33 0.14", "Zn 44 (5 O, was 4 O) 3.02 0.13 0.01", "O 141 (In2Zn2) 3.16 0.13 0.21", "O 124 (In2Zn2) 3.23 0.49 0.10", "O 90 (In3Zn) 3.45 -0.02 -0.27", "O 150 (In2Zn2, was InZn2) 3.47 -0.07 -0.15", "O 117 (InZn3) 3.53 0.14 -0.13", "In 26 (6 O) 3.60 0.06 0.07", "In 10 (5 O) 3.65 0.35 0.14", "O 111 (InZn3) 3.87 0.39 0.31", "Zn 71 (4 O) 3.99 0.17 0.08"]}, "initial-state_shifts_in_r²SCAN_of_the_cell's_89_O": {"mean_change_from_the_perfect_film_of_the_12_within_4_Å_eV": 0.1, "greatest_eV": {"here": 0.76, "at_the_same_sites_in_the_perfect_film": 0.5}, "number_over_+0.8_eV": {"here": 0, "at_the_same_sites_in_the_perfect_film": 0}}, "rough_addition_to_the_shifts_beside_the_defect_if_it_were_alone,_with_no_background_or_free_carriers,_as_a_point_charge_in_the_film's_calculated_static_permittivity_eV": 0.36, "mean_seconds_for_one_hole_on_16_vCPUs,_with_the_last_two_starting_from_r²SCAN's_orbitals": {"the start in PBEsol": 180, "r²SCAN": 307, "LAK": 327, "HSE06": 1600}, "run_times": ["r²SCAN ground state, with core levels and field gradients, in VASP, 2 runs (161 to 162 atoms): 517 to 736 s each on 16 vCPUs (AMD EPYC, Intel Xeon).", "single points with a core hole in r²SCAN, then LAK, then HSE06, in VASP, 2 runs (161 atoms): 2,022 to 2,810 s each on 16 vCPUs (Intel Xeon).", "LAK ground state, with core levels and field gradients, in VASP (161 atoms): 778 s on 16 vCPUs (AMD EPYC).", "HSE06 ground state, with core levels and field gradients, in VASP (161 atoms): 2,439 s on 16 vCPUs (AMD EPYC)."]}